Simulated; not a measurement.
{"formula": "Ag3PO4", "space_group": "P-43n", "property": "a calculation that gave no result", "of": {"calculation": "a search for hops corrected by DFT", "settings": {"ion": "Ag", "by": "interstitial", "directions": 1}}, "method": {"name": "a search for hops corrected by DFT, for the crystal as relaxed in r²SCAN", "program": "UPET 0.3.1, and the DFT code"}, "notes": ["The remaining notes are on the crystal's structure and ground state.", "A real form can lie above another if it is made at high pressure or temperature. DFT can also misrank two forms, as r²SCAN puts rutile above anatase, and hcp Co above bcc.", "r²SCAN puts Cu's and Ag's filled d levels too high, so such a compound's gap is typically 0.8 to 1.5 eV too narrow, and can close."], "caution": "The crystal's structure or ground state is in some doubt; see the notes after the results.", "structure": {"cell": {"a": 6.019}, "sites": [["Ag", "6c", 0.25, 0.5, 0], ["P", "2a", 0, 0, 0], ["O", "8e", 0.1488, 0.1488, 0.1488]], "relaxed_in": "r²SCAN", "starting_structure": "a measured one from the Crystallography Open Database"}, "ground_state": {"method": "r²SCAN", "program": "dft", "energy_above_hull_meV_per_atom": 12, "magnetic_order": "none"}, "notes_on_the_results": {"notes": ["No barrier is given for interstitial Ag, since one candidate hop's saddle wasn't reached or wasn't sought, and the learned potential's rough energy halfway along it, 0.02 eV in this supercell, leaves open that this hop gives a lower path, once 0.05 eV is allowed for that energy's error. The search ran in the learned potential PET-MAD, in a supercell of 64 atoms that repeats every 10.4 Å, with the crystal's lattice held. The interstitial is made by adding Ag⁺, against a uniform background charge. In PET-MAD the perfect supercell is slightly unstable: relaxed from small random shifts, its atoms end up to 0.39 Å from their sites, and its energy falls by 4.6 meV per atom, or 0.29 eV in all. The hops are those of the distorted supercell, with one of each kind standing for the rest. As the potential relaxes it, without DFT, the interstitial can rest in several forms. Form A is a pair of Ag atoms 2.79 Å apart that share one Ag site. Form B, which is as low, is at (0.00, 0.50, 0.25), with 4 O at 2.29 to 2.45 Å, 2 more O at 3.26 Å, 4 P at 3.27 to 3.42 Å and 4 Ag at 2.66 to 2.79 Å. Form C, which is 0.14 eV lower, is a pair of Ag atoms 2.37 Å apart that share one Ag site. In r²SCAN, with the potential's correction for the cell's size, form C is the lowest, and form A is 0.11 eV higher and form B is 0.11 eV higher. Energies are counted from the interstitial's lowest form, and the potential's values, with the same correction for the cell's size, are in brackets. Those values, all of the potential's other figures below and the lengths of the hops come from structures that the potential relaxed and DFT didn't. The interstitial's hops calculated in r²SCAN are one from form C to form A, in which 3 atoms move together, by 1.56, 1.25 and 0.93 Å, with its saddle at −0.03 eV (0.14); one from form C to form A, in which 2 atoms move together, by 1.39 and 0.78 Å, at −0.02 eV (0.14); one from form C to form A, in which 2 atoms move, but not in step, by 1.11 and 0.93 Å, at 0.00 eV (0.14); one from form C to form B, of 1.11 Å, at 0.00 eV (0.15); one from form C to form C, in which 3 atoms move, but not in step, by 1.47, 1.11 and 1.11 Å, at 0.06 eV (0.07); one from form C to form C, in which 3 atoms move together, by 1.56, 1.56 and 1.34 Å, at 0.08 eV (0.07); one from form A to form B, in which 2 atoms move together, by 2.06 and 1.63 Å, at 0.14 eV (0.18). The potential's own energies, on structures that it relaxed and DFT didn't, give 0.07 eV. Taken as they stand, DFT's give a path along ⟨100⟩ at 0.11 eV above the saddle that has sunk lowest, which includes −0.02 eV for the cell's size, from structures that the potential relaxed and DFT didn't. That figure is at best an upper limit, and doesn't count as a value. In the supercell the potential has 0.07 eV for the saddle that limits its own easiest path, and on the same structures, with no atom moved, a second potential, PET-OMat, has 0.09 eV.", "The remaining notes are on the crystal's structure and ground state.", "The crystal lies 12 meV per atom above another structure of this formula, one built by analogy with a form of Ag₃VO₄, in space group C2/c."]}, "run_times": {"this_calculation": ["The learned potential PET-MAD, relaxations and nudged elastic bands for an interstitial's hops, then single points of the smaller cell in PET-OMat (65 atoms, at least 9 paths, minima and saddles relaxed again with 257 atoms): 19 min on 16 vCPUs (AMD EPYC).", "The learned potential PET-MAD, finite-difference Hessian to precondition DFT's steps, 10 runs (65 atoms): 50 to 81 s each on 4 vCPUs (AMD EPYC), summing to 10 min.", "r²SCAN single point, 20 runs (65 atoms, 2×2×2 k-mesh, charged cell): 14 to 27 s each on 16 vCPUs (AMD EPYC), summing to 6.3 min.", "Together these used 7.3 vCPU-hours."]}}